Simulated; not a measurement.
{"material": "amorphous Si₀.₉Ta₀.₁O₁.₂₅N₀.₅₃ on 4H-SiC", "family": "amorphous insulators on GaN and silicon carbide", "design": {"channel": "4H-SiC", "host": "Si", "guest": "Ta", "share": 0.1, "nitrogen": 0.3}, "what": "one periodic stack of amorphous Si₀.₉Ta₀.₁O₁.₂₅N₀.₅₃ and 4H-SiC(0001), with two interfaces", "formula": "Ta4C120H24N24O58Si156", "method": "Quenched from the melt with the learned potential PET-MAD, and partly relaxed in r²SCAN with the channel's inner planes held. The barriers use this stack's line-up, HSE06 edges for the channel, and dielectric-dependent PBE0 edges for the vibrating glass. The channel is two mirrored halves, whose backs are capped with hydrogen and face each other across a gap.", "check_against_measurements": {"summary": "Barriers for holes were compared with 18 photoemission values from three groups, mostly of simple oxides on GaN. A change of insulator within one group's values was 0.63 eV off, against 1.03 eV for predicting no change, but among the metal oxides alone it was hardly better than predicting no change. Barriers for electrons failed the same check (1.6 eV off, no better than no change), and oxynitrides, the interface's own dipole and the other properties are unchecked.", "properties": {"barrier for holes": {"bar": "missed, with an error in a change of 0.63 eV, where 0.5 was allowed and predicting no change gives 1.03", "least_change_taken_as_resolved": "0.65 eV"}}, "failed": {"barrier for electrons": "an error in a change of 1.63 eV, against a bar of 0.50 and 1.60 for predicting no change"}}, "known_limit": "Against 12 measured cases on GaN and SiC, ten of this method's conduction edges were within about 0.8 eV, as often high as low. MgO's was about 3 eV too low, and that of an oxide of Al and Ti 1.5 eV too high. So a change in the barrier for electrons between insulators was no better than predicting none.", "caveats": ["By our own rule, a cell is partly crystallised if its cations' strongest Bragg peak is over half a perfect crystal's. Glassy ones have 0.15 to 0.4 of it, and some lie between.", "The hybrid's gaps of these glasses can miss those of real films by about 2 eV either way. Silica's is 9.9 eV against a measured 8.9 (Afanas'ev and Stesmans, 2000), and MgO's barriers on GaN are 2.3 eV for holes and 0.1 for electrons, against a measured 1.2 and 2.8 (Supardan and colleagues, 2019)."], "against_photoemission": "This very pair wasn't compared. In the check's SiO₂ on 4H-SiC, the insulator's conduction edge over the channel's valence edge is 0.13 eV above one group's measured value, and the barrier for holes is 0.88 eV above one group's measured value. Nitrogen moves the valence edge, and this design may miss by another amount.", "quench_ps": 13.8, "partly_crystallised": false, "strongest_bragg_peak_of_the_cations": 0.23, "barriers_ev": {"electrons": 1.946, "holes": 1.44}, "r2scan_gap_at_one_k_point_ev": 1.961, "largest_force_left_ev_angstrom": 0.069, "structure_from_learned_potential": {"lattice_angstrom": [[9.228, 5.328, 0.0], [-9.228, 5.328, 0.0], [0.0, 0.0, 44.349]], "sites_fractional": [["Si", 0.9959, 0.5103, 0.6174], ["Si", 0.1617, 0.8422, 0.6157], ["Si", 0.9965, 0.0064, 0.6164], ["Si", 0.1649, 0.3436, 0.6203], ["Si", 0.3304, 0.6681, 0.6182], ["Si", 0.3393, 0.1767, 0.6161], ["Si", 0.499, 0.5025, 0.6173], ["Si", 0.6596, 0.8328, 0.6173], ["Si", 0.4848, 0.9973, 0.6212], ["Si", 0.6663, 0.3462, 0.6183], ["Si", 0.8311, 0.6729, 0.6152], ["Si", 0.8298, 0.1725, 0.6216], ["C", 0.1667, 0.6746, 0.6043], ["C", 0.3294, 0.0043, 0.6033], ["C", 0.1664, 0.1752, 0.6056], ["C", 0.3307, 0.5028, 0.6037], ["C", 0.4948, 0.8378, 0.6046], ["C", 0.5008, 0.3405, 0.6018], ["C", 0.6635, 0.6699, 0.6026], ["C", 0.8282, 0.005, 0.6051], ["C", 0.6592, 0.1679, 0.6078], ["C", 0.8324, 0.506, 0.6018], ["C", 0.9977, 0.8406, 0.6019], ["C", 0.9968, 0.3388, 0.6056], ["Si", 0.1669, 0.668, 0.5611], ["Si", 0.3334, 0.0006, 0.5608], ["Si", 0.1669, 0.1691, 0.5616], ["Si", 0.3325, 0.4999, 0.5612], ["Si", 0.4989, 0.8344, 0.5616], ["Si", 0.5007, 0.3351, 0.5604], ["Si", 0.6657, 0.6666, 0.5606], ["Si", 0.832, 0.0011, 0.5616], ["Si", 0.6651, 0.1662, 0.5628], ["Si", 0.8329, 0.5004, 0.5604], ["Si", 0.9998, 0.8343, 0.56], ["Si", 0.9992, 0.3339, 0.5621], ["C", 0.1667, 0.5, 0.5471], ["C", 0.3333, 0.8333, 0.5471], ["C", 0.1667, 1.0, 0.5471], ["C", 0.3333, 0.3333, 0.5471], ["C", 0.5, 0.6667, 0.5471], ["C", 0.5, 0.1667, 0.5471], ["C", 0.6667, 0.5, 0.5471], ["C", 0.8333, 0.8333, 0.5471], ["C", 0.6667, 1.0, 0.5471], ["C", 0.8333, 0.3333, 0.5471], ["C", 0.0, 0.6667, 0.5471], ["C", 0.0, 0.1667, 0.5471], ["Si", 0.1667, 0.5, 0.5044], ["Si", 0.3333, 0.8333, 0.5044], ["Si", 0.1667, 1.0, 0.5044], ["Si", 0.3333, 0.3333, 0.5044], ["Si", 0.5, 0.6667, 0.5044], ["Si", 0.5, 0.1667, 0.5044], ["Si", 0.6667, 0.5, 0.5044], ["Si", 0.8333, 0.8333, 0.5044], ["Si", 0.6667, 1.0, 0.5044], ["Si", 0.8333, 0.3333, 0.5044], ["Si", 0.0, 0.6667, 0.5044], ["Si", 0.0, 0.1667, 0.5044], ["C", 0.1667, 0.6667, 0.4901], ["C", 0.3333, 0.0, 0.4901], ["C", 0.1667, 0.1667, 0.4901], ["C", 0.3333, 0.5, 0.4901], ["C", 0.5, 0.8333, 0.4901], ["C", 0.5, 0.3333, 0.4901], ["C", 0.6667, 0.6667, 0.4901], ["C", 0.8333, 0.0, 0.4901], ["C", 0.6667, 0.1667, 0.4901], ["C", 0.8333, 0.5, 0.4901], ["C", 0.0, 0.8333, 0.4901], ["C", 0.0, 0.3333, 0.4901], ["Si", 0.1667, 0.6667, 0.4476], ["Si", 0.3333, 0.0, 0.4476], ["Si", 0.1667, 0.1667, 0.4476], ["Si", 0.3333, 0.5, 0.4476], ["Si", 0.5, 0.8333, 0.4476], ["Si", 0.5, 0.3333, 0.4476], ["Si", 0.6667, 0.6667, 0.4476], ["Si", 0.8333, 0.0, 0.4476], ["Si", 0.6667, 0.1667, 0.4476], ["Si", 0.8333, 0.5, 0.4476], ["Si", 0.0, 0.8333, 0.4476], ["Si", 0.0, 0.3333, 0.4476], ["C", 1.0, 0.5, 0.4335], ["C", 0.1667, 0.8333, 0.4335], ["C", 0.0, 0.0, 0.4335], ["C", 0.1667, 0.3333, 0.4335], ["C", 0.3333, 0.6667, 0.4335], ["C", 0.3333, 0.1667, 0.4335], ["C", 0.5, 0.5, 0.4335], ["C", 0.6667, 0.8333, 0.4335], ["C", 0.5, 1.0, 0.4335], ["C", 0.6667, 0.3333, 0.4335], ["C", 0.8333, 0.6667, 0.4335], ["C", 0.8333, 0.1667, 0.4335], ["Si", 1.0, 0.5, 0.3908], ["Si", 0.1667, 0.8333, 0.3908], ["Si", 0.0, 0.0, 0.3908], ["Si", 0.1667, 0.3333, 0.3908], ["Si", 0.3333, 0.6667, 0.3908], ["Si", 0.3333, 0.1667, 0.3908], ["Si", 0.5, 0.5, 0.3908], ["Si", 0.6667, 0.8333, 0.3908], ["Si", 0.5, 1.0, 0.3908], ["Si", 0.6667, 0.3333, 0.3908], ["Si", 0.8333, 0.6667, 0.3908], ["Si", 0.8333, 0.1667, 0.3908], ["C", 0.1667, 0.6667, 0.3766], ["C", 0.3333, 0.0, 0.3766], ["C", 0.1667, 0.1667, 0.3766], ["C", 0.3333, 0.5, 0.3766], ["C", 0.5, 0.8333, 0.3766], ["C", 0.5, 0.3333, 0.3766], ["C", 0.6667, 0.6667, 0.3766], ["C", 0.8333, 0.0, 0.3766], ["C", 0.6667, 0.1667, 0.3766], ["C", 0.8333, 0.5, 0.3766], ["C", 0.0, 0.8333, 0.3766], ["C", 0.0, 0.3333, 0.3766], ["H", 0.1667, 0.6667, 0.3525], ["H", 0.3333, 0.0, 0.3525], ["H", 0.1667, 0.1667, 0.3525], ["H", 0.3333, 0.5, 0.3525], ["H", 0.5, 0.8333, 0.3525], ["H", 0.5, 0.3333, 0.3525], ["H", 0.6667, 0.6667, 0.3525], ["H", 0.8333, 0.0, 0.3525], ["H", 0.6667, 0.1667, 0.3525], ["H", 0.8333, 0.5, 0.3525], ["H", 0.0, 0.8333, 0.3525], ["H", 0.0, 0.3333, 0.3525], ["Si", 0.0019, 0.5035, 0.0013], ["Si", 0.1689, 0.8342, 0.0028], ["Si", 0.0072, 0.0012, 0.9985], ["Si", 0.1695, 0.331, 0.0014], ["Si", 0.3253, 0.6576, 0.9989], ["Si", 0.3342, 0.1668, 0.0031], ["Si", 0.5011, 0.4998, 0.0014], ["Si", 0.6728, 0.8277, 0.9973], ["Si", 0.4943, 0.9947, 0.9986], ["Si", 0.6624, 0.3319, 0.0011], ["Si", 0.8405, 0.6654, 0.9981], ["Si", 0.8326, 0.1738, 0.9935], ["C", 0.1668, 0.6677, 0.0155], ["C", 0.3356, 0.9997, 0.016], ["C", 0.1658, 0.1641, 0.0156], ["C", 0.3344, 0.4983, 0.0152], ["C", 0.5008, 0.8284, 0.0109], ["C", 0.4995, 0.3337, 0.0154], ["C", 0.6723, 0.6656, 0.0136], ["C", 0.8366, 0.0044, 0.0092], ["C", 0.666, 0.1635, 0.0124], ["C", 0.8319, 0.4985, 0.0142], ["C", 0.9994, 0.8331, 0.0143], ["C", 0.9991, 0.3324, 0.0122], ["Si", 0.1669, 0.6668, 0.0574], ["Si", 0.3343, 0.9999, 0.0577], ["Si", 0.166, 0.1657, 0.0574], ["Si", 0.3336, 0.5, 0.0571], ["Si", 0.5004, 0.8323, 0.0554], ["Si", 0.4999, 0.3335, 0.0576], ["Si", 0.6681, 0.6669, 0.0564], ["Si", 0.8339, 0.0017, 0.055], ["Si", 0.6673, 0.1657, 0.0559], ["Si", 0.8329, 0.5003, 0.0568], ["Si", 0.9992, 0.8332, 0.0568], ["Si", 0.9986, 0.3322, 0.056], ["C", 0.1667, 0.5, 0.0708], ["C", 0.3333, 0.8333, 0.0708], ["C", 0.1667, 1.0, 0.0708], ["C", 0.3333, 0.3333, 0.0708], ["C", 0.5, 0.6667, 0.0708], ["C", 0.5, 0.1667, 0.0708], ["C", 0.6667, 0.5, 0.0708], ["C", 0.8333, 0.8333, 0.0708], ["C", 0.6667, 1.0, 0.0708], ["C", 0.8333, 0.3333, 0.0708], ["C", 0.0, 0.6667, 0.0708], ["C", 0.0, 0.1667, 0.0708], ["Si", 0.1667, 0.5, 0.1135], ["Si", 0.3333, 0.8333, 0.1135], ["Si", 0.1667, 1.0, 0.1135], ["Si", 0.3333, 0.3333, 0.1135], ["Si", 0.5, 0.6667, 0.1135], ["Si", 0.5, 0.1667, 0.1135], ["Si", 0.6667, 0.5, 0.1135], ["Si", 0.8333, 0.8333, 0.1135], ["Si", 0.6667, 1.0, 0.1135], ["Si", 0.8333, 0.3333, 0.1135], ["Si", 0.0, 0.6667, 0.1135], ["Si", 0.0, 0.1667, 0.1135], ["C", 0.1667, 0.6667, 0.1278], ["C", 0.3333, 0.0, 0.1278], ["C", 0.1667, 0.1667, 0.1278], ["C", 0.3333, 0.5, 0.1278], ["C", 0.5, 0.8333, 0.1278], ["C", 0.5, 0.3333, 0.1278], ["C", 0.6667, 0.6667, 0.1278], ["C", 0.8333, 0.0, 0.1278], ["C", 0.6667, 0.1667, 0.1278], ["C", 0.8333, 0.5, 0.1278], ["C", 0.0, 0.8333, 0.1278], ["C", 0.0, 0.3333, 0.1278], ["Si", 0.1667, 0.6667, 0.1703], ["Si", 0.3333, 0.0, 0.1703], ["Si", 0.1667, 0.1667, 0.1703], ["Si", 0.3333, 0.5, 0.1703], ["Si", 0.5, 0.8333, 0.1703], ["Si", 0.5, 0.3333, 0.1703], ["Si", 0.6667, 0.6667, 0.1703], ["Si", 0.8333, 0.0, 0.1703], ["Si", 0.6667, 0.1667, 0.1703], ["Si", 0.8333, 0.5, 0.1703], ["Si", 0.0, 0.8333, 0.1703], ["Si", 0.0, 0.3333, 0.1703], ["C", 1.0, 0.5, 0.1844], ["C", 0.1667, 0.8333, 0.1844], ["C", 0.0, 0.0, 0.1844], ["C", 0.1667, 0.3333, 0.1844], ["C", 0.3333, 0.6667, 0.1844], ["C", 0.3333, 0.1667, 0.1844], ["C", 0.5, 0.5, 0.1844], ["C", 0.6667, 0.8333, 0.1844], ["C", 0.5, 1.0, 0.1844], ["C", 0.6667, 0.3333, 0.1844], ["C", 0.8333, 0.6667, 0.1844], ["C", 0.8333, 0.1667, 0.1844], ["Si", 1.0, 0.5, 0.2271], ["Si", 0.1667, 0.8333, 0.2271], ["Si", 0.0, 0.0, 0.2271], ["Si", 0.1667, 0.3333, 0.2271], ["Si", 0.3333, 0.6667, 0.2271], ["Si", 0.3333, 0.1667, 0.2271], ["Si", 0.5, 0.5, 0.2271], ["Si", 0.6667, 0.8333, 0.2271], ["Si", 0.5, 1.0, 0.2271], ["Si", 0.6667, 0.3333, 0.2271], ["Si", 0.8333, 0.6667, 0.2271], ["Si", 0.8333, 0.1667, 0.2271], ["C", 0.1667, 0.6667, 0.2413], ["C", 0.3333, 0.0, 0.2413], ["C", 0.1667, 0.1667, 0.2413], ["C", 0.3333, 0.5, 0.2413], ["C", 0.5, 0.8333, 0.2413], ["C", 0.5, 0.3333, 0.2413], ["C", 0.6667, 0.6667, 0.2413], ["C", 0.8333, 0.0, 0.2413], ["C", 0.6667, 0.1667, 0.2413], ["C", 0.8333, 0.5, 0.2413], ["C", 0.0, 0.8333, 0.2413], ["C", 0.0, 0.3333, 0.2413], ["H", 0.1667, 0.6667, 0.2654], ["H", 0.3333, 0.0, 0.2654], ["H", 0.1667, 0.1667, 0.2654], ["H", 0.3333, 0.5, 0.2654], ["H", 0.5, 0.8333, 0.2654], ["H", 0.5, 0.3333, 0.2654], ["H", 0.6667, 0.6667, 0.2654], ["H", 0.8333, 0.0, 0.2654], ["H", 0.6667, 0.1667, 0.2654], ["H", 0.8333, 0.5, 0.2654], ["H", 0.0, 0.8333, 0.2654], ["H", 0.0, 0.3333, 0.2654], ["Si", 0.7759, 0.7441, 0.9378], ["Si", 0.5304, 0.7928, 0.7824], ["O", 0.2194, 0.2118, 0.8084], ["O", 0.5498, 0.3004, 0.7019], ["Si", 0.1939, 0.0051, 0.9516], ["Si", 0.1861, 0.3184, 0.6943], ["O", 0.8579, 0.2113, 0.8862], ["N", 0.0935, 0.509, 0.8299], ["O", 0.1785, 0.8564, 0.9662], ["Si", 0.4785, 0.3376, 0.673], ["O", 0.678, 0.1494, 0.8457], ["Si", 0.4356, 0.7204, 0.8944], ["O", 0.184, 0.639, 0.758], ["O", 0.8323, 0.8629, 0.9104], ["N", 0.805, 0.1935, 0.9523], ["O", 0.9735, 0.8489, 0.7041], ["O", 0.8806, 0.3847, 0.7852], ["N", 0.3793, 0.8438, 0.903], ["Si", 0.9796, 0.8484, 0.6683], ["O", 0.84, 0.4226, 0.9184], ["Si", 0.222, 0.4896, 0.8512], ["O", 0.0024, 0.7326, 0.7526], ["O", 0.0412, 0.9995, 0.9611], ["O", 0.4384, 0.6333, 0.7605], ["O", 0.8794, 0.1131, 0.7614], ["O", 0.9589, 0.3893, 0.6998], ["O", 0.5894, 0.5309, 0.8321], ["O", 0.5295, 0.6932, 0.7041], ["O", 0.6919, 0.3941, 0.7527], ["Si", 0.4172, 0.9912, 0.924], ["O", 0.1506, 0.8724, 0.6553], ["O", 0.8399, 0.568, 0.7055], ["N", 0.8525, 0.6895, 0.6537], ["O", 0.2853, 0.0239, 0.7055], ["N", 0.6422, 0.7762, 0.808], ["Si", 0.8156, 0.8742, 0.824], ["N", 0.4939, 0.0135, 0.9598], ["N", 0.9452, 0.214, 0.8203], ["O", 0.0671, 0.6776, 0.9147], ["N", 0.8169, 0.7525, 0.8519], ["Si", 0.886, 0.2943, 0.9183], ["O", 0.3684, 0.567, 0.8307], ["O", 0.4284, 0.9624, 0.6582], ["Si", 0.5089, 0.5188, 0.9287], ["O", 0.1352, 0.0873, 0.7504], ["O", 0.2684, 0.004, 0.9195], ["Si", 0.5676, 0.6427, 0.7349], ["O", 0.4112, 0.2129, 0.7528], ["O", 0.7018, 0.8071, 0.9611], ["O", 0.627, 0.8841, 0.7524], ["O", 0.8861, 0.5812, 0.8265], ["Si", 0.832, 0.1476, 0.851], ["Si", 0.1581, 0.7717, 0.7677], ["Si", 0.7083, 0.3012, 0.7795], ["N", 0.8631, 0.6697, 0.9574], ["O", 0.6214, 0.3216, 0.8076], ["Si", 0.0096, 0.3733, 0.8026], ["N", 0.1322, 0.3772, 0.776], ["N", 0.4921, 0.4999, 0.6567], ["O", 0.3217, 0.1542, 0.9665], ["N", 0.57, 0.7396, 0.8713], ["Si", 0.2333, 0.5172, 0.7528], ["O", 0.5056, 0.4979, 0.9648], ["O", 0.7437, 0.1193, 0.7149], ["Si", 0.2266, 0.9341, 0.8365], ["O", 0.9907, 0.9909, 0.6535], ["N", 0.3932, 0.0483, 0.8224], ["Si", 0.8872, 0.2178, 0.6941], ["O", 0.6295, 0.8, 0.6535], ["N", 0.4154, 0.831, 0.7966], ["O", 0.1918, 0.3249, 0.8584], ["O", 0.2181, 0.7567, 0.6976], ["O", 0.8357, 0.1727, 0.6585], ["N", 0.2282, 0.4768, 0.7147], ["Si", 0.2725, 0.0657, 0.7413], ["Si", 0.636, 0.179, 0.9479], ["O", 0.3807, 0.1918, 0.6516], ["Si", 0.439, 0.9918, 0.7885], ["Si", 0.7176, 0.0614, 0.7499], ["Si", 0.541, 0.6527, 0.836], ["O", 0.1747, 0.3165, 0.965], ["N", 0.2785, 0.6133, 0.9629], ["Si", 0.2012, 0.7244, 0.8913], ["O", 0.0226, 0.1877, 0.7017], ["N", 0.9915, 0.5379, 0.6553], ["Si", 0.7486, 0.5699, 0.8454], ["O", 0.9449, 0.9534, 0.8002], ["N", 0.2568, 0.5937, 0.8839], ["Ta", 0.0517, 0.1479, 0.7825], ["N", 0.6178, 0.1173, 0.7721], ["O", 0.564, 0.1458, 0.9131], ["N", 0.1584, 0.7758, 0.8581], ["N", 0.3315, 0.6488, 0.6572], ["Si", 0.4935, 0.6551, 0.669], ["O", 0.0575, 0.3802, 0.9191], ["O", 0.3189, 0.2923, 0.6939], ["Si", 0.7601, 0.8374, 0.877], ["Si", 0.2413, 0.2111, 0.8444], ["Ta", 0.5612, 0.2374, 0.8451], ["Si", 0.8853, 0.7092, 0.7269], ["Si", 0.2901, 0.9159, 0.6809], ["O", 0.6715, 0.5962, 0.9168], ["Si", 0.5417, 0.3452, 0.7356], ["O", 0.1281, 0.7835, 0.8053], ["O", 0.4002, 0.26, 0.858], ["O", 0.4667, 0.651, 0.9245], ["Ta", 0.151, 0.5632, 0.6837], ["O", 0.6975, 0.4208, 0.8647], ["O", 0.1584, 0.0299, 0.8502], ["Si", 0.0576, 0.6473, 0.8313], ["O", 0.9937, 0.5158, 0.9652], ["O", 0.1584, 0.3603, 0.6583], ["N", 0.6715, 0.3904, 0.6551], ["O", 0.7428, 0.7117, 0.7398], ["Si", 0.8292, 0.5273, 0.6695], ["N", 0.8154, 0.9817, 0.8537], ["O", 0.5055, 0.4731, 0.7352], ["N", 0.2927, 0.9433, 0.762], ["Si", 0.9363, 0.5733, 0.9382], ["O", 0.6423, 0.3193, 0.9643], ["O", 0.3618, 0.3907, 0.9158], ["Ta", 0.2402, 0.4675, 0.9359]]}, "structure_after_r2scan": {"lattice_angstrom": [[9.228, 5.328, 0.0], [-9.228, 5.328, 0.0], [0.0, 0.0, 44.349]], "sites_fractional": [["Si", 0.9968, 0.507, 0.6177], ["Si", 0.1627, 0.8394, 0.6158], ["Si", 0.9968, 0.0028, 0.6169], ["Si", 0.1654, 0.3398, 0.6203], ["Si", 0.3318, 0.6654, 0.6186], ["Si", 0.3399, 0.1737, 0.6165], ["Si", 0.4993, 0.4993, 0.6174], ["Si", 0.6601, 0.8299, 0.6177], ["Si", 0.4856, 0.9943, 0.6211], ["Si", 0.6669, 0.3429, 0.6184], ["Si", 0.8316, 0.67, 0.6156], ["Si", 0.8302, 0.1685, 0.6217], ["C", 0.1677, 0.6722, 0.6046], ["C", 0.3299, 0.0019, 0.6034], ["C", 0.1667, 0.1719, 0.6059], ["C", 0.331, 0.5002, 0.6037], ["C", 0.4958, 0.8355, 0.6046], ["C", 0.501, 0.3375, 0.6018], ["C", 0.6643, 0.6675, 0.6027], ["C", 0.8288, 0.0019, 0.6053], ["C", 0.6603, 0.1655, 0.6079], ["C", 0.8333, 0.5036, 0.602], ["C", 0.9985, 0.838, 0.6021], ["C", 0.9972, 0.3357, 0.6057], ["Si", 0.1673, 0.6677, 0.5613], ["Si", 0.3333, 0.0002, 0.5609], ["Si", 0.1669, 0.1685, 0.5618], ["Si", 0.3326, 0.4995, 0.5614], ["Si", 0.4991, 0.834, 0.5617], ["Si", 0.5007, 0.3347, 0.5605], ["Si", 0.6659, 0.6662, 0.5608], ["Si", 0.832, 0.0003, 0.5618], ["Si", 0.6651, 0.1656, 0.5628], ["Si", 0.8331, 0.5001, 0.5606], ["Si", 0.9998, 0.8339, 0.5602], ["Si", 0.9993, 0.3334, 0.5622], ["C", 0.1667, 0.5, 0.5471], ["C", 0.3333, 0.8333, 0.5471], ["C", 0.1667, 1.0, 0.5471], ["C", 0.3333, 0.3333, 0.5471], ["C", 0.5, 0.6667, 0.5471], ["C", 0.5, 0.1667, 0.5471], ["C", 0.6667, 0.5, 0.5471], ["C", 0.8333, 0.8333, 0.5471], ["C", 0.6667, 1.0, 0.5471], ["C", 0.8333, 0.3333, 0.5471], ["C", 0.0, 0.6667, 0.5471], ["C", 0.0, 0.1667, 0.5471], ["Si", 0.1667, 0.5, 0.5044], ["Si", 0.3333, 0.8333, 0.5044], ["Si", 0.1667, 1.0, 0.5044], ["Si", 0.3333, 0.3333, 0.5044], ["Si", 0.5, 0.6667, 0.5044], ["Si", 0.5, 0.1667, 0.5044], ["Si", 0.6667, 0.5, 0.5044], ["Si", 0.8333, 0.8333, 0.5044], ["Si", 0.6667, 1.0, 0.5044], ["Si", 0.8333, 0.3333, 0.5044], ["Si", 0.0, 0.6667, 0.5044], ["Si", 0.0, 0.1667, 0.5044], ["C", 0.1667, 0.6667, 0.4901], ["C", 0.3333, 0.0, 0.4901], ["C", 0.1667, 0.1667, 0.4901], ["C", 0.3333, 0.5, 0.4901], ["C", 0.5, 0.8333, 0.4901], ["C", 0.5, 0.3333, 0.4901], ["C", 0.6667, 0.6667, 0.4901], ["C", 0.8333, 0.0, 0.4901], ["C", 0.6667, 0.1667, 0.4901], ["C", 0.8333, 0.5, 0.4901], ["C", 0.0, 0.8333, 0.4901], ["C", 0.0, 0.3333, 0.4901], ["Si", 0.1667, 0.6667, 0.4476], ["Si", 0.3333, 0.0, 0.4476], ["Si", 0.1667, 0.1667, 0.4476], ["Si", 0.3333, 0.5, 0.4476], ["Si", 0.5, 0.8333, 0.4476], ["Si", 0.5, 0.3333, 0.4476], ["Si", 0.6667, 0.6667, 0.4476], ["Si", 0.8333, 0.0, 0.4476], ["Si", 0.6667, 0.1667, 0.4476], ["Si", 0.8333, 0.5, 0.4476], ["Si", 0.0, 0.8333, 0.4476], ["Si", 0.0, 0.3333, 0.4476], ["C", 1.0, 0.5, 0.4335], ["C", 0.1667, 0.8333, 0.4335], ["C", 0.0, 0.0, 0.4335], ["C", 0.1667, 0.3333, 0.4335], ["C", 0.3333, 0.6667, 0.4335], ["C", 0.3333, 0.1667, 0.4335], ["C", 0.5, 0.5, 0.4335], ["C", 0.6667, 0.8333, 0.4335], ["C", 0.5, 1.0, 0.4335], ["C", 0.6667, 0.3333, 0.4335], ["C", 0.8333, 0.6667, 0.4335], ["C", 0.8333, 0.1667, 0.4335], ["Si", 1.0, 0.5, 0.3908], ["Si", 0.1667, 0.8333, 0.3908], ["Si", 0.0, 0.0, 0.3908], ["Si", 0.1667, 0.3333, 0.3908], ["Si", 0.3333, 0.6667, 0.3908], ["Si", 0.3333, 0.1667, 0.3908], ["Si", 0.5, 0.5, 0.3908], ["Si", 0.6667, 0.8333, 0.3908], ["Si", 0.5, 1.0, 0.3908], ["Si", 0.6667, 0.3333, 0.3908], ["Si", 0.8333, 0.6667, 0.3908], ["Si", 0.8333, 0.1667, 0.3908], ["C", 0.1667, 0.6667, 0.3766], ["C", 0.3333, 0.0, 0.3766], ["C", 0.1667, 0.1667, 0.3766], ["C", 0.3333, 0.5, 0.3766], ["C", 0.5, 0.8333, 0.3766], ["C", 0.5, 0.3333, 0.3766], ["C", 0.6667, 0.6667, 0.3766], ["C", 0.8333, 0.0, 0.3766], ["C", 0.6667, 0.1667, 0.3766], ["C", 0.8333, 0.5, 0.3766], ["C", 0.0, 0.8333, 0.3766], ["C", 0.0, 0.3333, 0.3766], ["H", 0.1667, 0.6667, 0.3525], ["H", 0.3333, 0.0, 0.3525], ["H", 0.1667, 0.1667, 0.3525], ["H", 0.3333, 0.5, 0.3525], ["H", 0.5, 0.8333, 0.3525], ["H", 0.5, 0.3333, 0.3525], ["H", 0.6667, 0.6667, 0.3525], ["H", 0.8333, 0.0, 0.3525], ["H", 0.6667, 0.1667, 0.3525], ["H", 0.8333, 0.5, 0.3525], ["H", 0.0, 0.8333, 0.3525], ["H", 0.0, 0.3333, 0.3525], ["Si", 0.0032, 0.5008, 0.0014], ["Si", 0.1701, 0.8322, 0.0029], ["Si", 0.0088, 0.9989, 0.9984], ["Si", 0.1705, 0.3289, 0.0013], ["Si", 0.3263, 0.6555, 0.9988], ["Si", 0.335, 0.1647, 0.0029], ["Si", 0.5019, 0.4973, 0.0017], ["Si", 0.6741, 0.8253, 0.9973], ["Si", 0.4957, 0.993, 0.9988], ["Si", 0.6633, 0.3296, 0.0011], ["Si", 0.8419, 0.6626, 0.9983], ["Si", 0.8335, 0.1709, 0.994], ["C", 0.1679, 0.666, 0.0155], ["C", 0.3367, 0.9981, 0.0161], ["C", 0.1669, 0.1626, 0.0156], ["C", 0.3354, 0.4964, 0.0152], ["C", 0.5024, 0.8267, 0.0108], ["C", 0.5005, 0.3316, 0.0154], ["C", 0.6729, 0.6632, 0.0137], ["C", 0.8377, 0.002, 0.0092], ["C", 0.667, 0.162, 0.0127], ["C", 0.8329, 0.4958, 0.0142], ["C", 0.0004, 0.8311, 0.0144], ["C", 0.0006, 0.3306, 0.0123], ["Si", 0.1671, 0.6667, 0.0573], ["Si", 0.3344, 0.9997, 0.0576], ["Si", 0.1661, 0.1655, 0.0573], ["Si", 0.3337, 0.4996, 0.057], ["Si", 0.5005, 0.8317, 0.0553], ["Si", 0.4999, 0.333, 0.0574], ["Si", 0.6682, 0.6663, 0.0564], ["Si", 0.8343, 0.0013, 0.055], ["Si", 0.6673, 0.1654, 0.0559], ["Si", 0.8328, 0.4998, 0.0568], ["Si", 0.9993, 0.8328, 0.0567], ["Si", 0.9989, 0.3318, 0.056], ["C", 0.1667, 0.5, 0.0708], ["C", 0.3333, 0.8333, 0.0708], ["C", 0.1667, 1.0, 0.0708], ["C", 0.3333, 0.3333, 0.0708], ["C", 0.5, 0.6667, 0.0708], ["C", 0.5, 0.1667, 0.0708], ["C", 0.6667, 0.5, 0.0708], ["C", 0.8333, 0.8333, 0.0708], ["C", 0.6667, 1.0, 0.0708], ["C", 0.8333, 0.3333, 0.0708], ["C", 0.0, 0.6667, 0.0708], ["C", 0.0, 0.1667, 0.0708], ["Si", 0.1667, 0.5, 0.1135], ["Si", 0.3333, 0.8333, 0.1135], ["Si", 0.1667, 1.0, 0.1135], ["Si", 0.3333, 0.3333, 0.1135], ["Si", 0.5, 0.6667, 0.1135], ["Si", 0.5, 0.1667, 0.1135], ["Si", 0.6667, 0.5, 0.1135], ["Si", 0.8333, 0.8333, 0.1135], ["Si", 0.6667, 1.0, 0.1135], ["Si", 0.8333, 0.3333, 0.1135], ["Si", 0.0, 0.6667, 0.1135], ["Si", 0.0, 0.1667, 0.1135], ["C", 0.1667, 0.6667, 0.1278], ["C", 0.3333, 0.0, 0.1278], ["C", 0.1667, 0.1667, 0.1278], ["C", 0.3333, 0.5, 0.1278], ["C", 0.5, 0.8333, 0.1278], ["C", 0.5, 0.3333, 0.1278], ["C", 0.6667, 0.6667, 0.1278], ["C", 0.8333, 0.0, 0.1278], ["C", 0.6667, 0.1667, 0.1278], ["C", 0.8333, 0.5, 0.1278], ["C", 0.0, 0.8333, 0.1278], ["C", 0.0, 0.3333, 0.1278], ["Si", 0.1667, 0.6667, 0.1703], ["Si", 0.3333, 0.0, 0.1703], ["Si", 0.1667, 0.1667, 0.1703], ["Si", 0.3333, 0.5, 0.1703], ["Si", 0.5, 0.8333, 0.1703], ["Si", 0.5, 0.3333, 0.1703], ["Si", 0.6667, 0.6667, 0.1703], ["Si", 0.8333, 0.0, 0.1703], ["Si", 0.6667, 0.1667, 0.1703], ["Si", 0.8333, 0.5, 0.1703], ["Si", 0.0, 0.8333, 0.1703], ["Si", 0.0, 0.3333, 0.1703], ["C", 1.0, 0.5, 0.1844], ["C", 0.1667, 0.8333, 0.1844], ["C", 0.0, 0.0, 0.1844], ["C", 0.1667, 0.3333, 0.1844], ["C", 0.3333, 0.6667, 0.1844], ["C", 0.3333, 0.1667, 0.1844], ["C", 0.5, 0.5, 0.1844], ["C", 0.6667, 0.8333, 0.1844], ["C", 0.5, 1.0, 0.1844], ["C", 0.6667, 0.3333, 0.1844], ["C", 0.8333, 0.6667, 0.1844], ["C", 0.8333, 0.1667, 0.1844], ["Si", 1.0, 0.5, 0.2271], ["Si", 0.1667, 0.8333, 0.2271], ["Si", 0.0, 0.0, 0.2271], ["Si", 0.1667, 0.3333, 0.2271], ["Si", 0.3333, 0.6667, 0.2271], ["Si", 0.3333, 0.1667, 0.2271], ["Si", 0.5, 0.5, 0.2271], ["Si", 0.6667, 0.8333, 0.2271], ["Si", 0.5, 1.0, 0.2271], ["Si", 0.6667, 0.3333, 0.2271], ["Si", 0.8333, 0.6667, 0.2271], ["Si", 0.8333, 0.1667, 0.2271], ["C", 0.1667, 0.6667, 0.2413], ["C", 0.3333, 0.0, 0.2413], ["C", 0.1667, 0.1667, 0.2413], ["C", 0.3333, 0.5, 0.2413], ["C", 0.5, 0.8333, 0.2413], ["C", 0.5, 0.3333, 0.2413], ["C", 0.6667, 0.6667, 0.2413], ["C", 0.8333, 0.0, 0.2413], ["C", 0.6667, 0.1667, 0.2413], ["C", 0.8333, 0.5, 0.2413], ["C", 0.0, 0.8333, 0.2413], ["C", 0.0, 0.3333, 0.2413], ["H", 0.1667, 0.6667, 0.2654], ["H", 0.3333, 0.0, 0.2654], ["H", 0.1667, 0.1667, 0.2654], ["H", 0.3333, 0.5, 0.2654], ["H", 0.5, 0.8333, 0.2654], ["H", 0.5, 0.3333, 0.2654], ["H", 0.6667, 0.6667, 0.2654], ["H", 0.8333, 0.0, 0.2654], ["H", 0.6667, 0.1667, 0.2654], ["H", 0.8333, 0.5, 0.2654], ["H", 0.0, 0.8333, 0.2654], ["H", 0.0, 0.3333, 0.2654], ["Si", 0.779, 0.7389, 0.9382], ["Si", 0.5352, 0.7808, 0.7832], ["O", 0.2259, 0.2006, 0.8089], ["O", 0.5522, 0.295, 0.7019], ["Si", 0.1963, 0.0008, 0.9514], ["Si", 0.1867, 0.3101, 0.6943], ["O", 0.8599, 0.1983, 0.8874], ["N", 0.0993, 0.4987, 0.8303], ["O", 0.1809, 0.8529, 0.9663], ["Si", 0.4813, 0.3336, 0.6731], ["O", 0.682, 0.1369, 0.8464], ["Si", 0.4402, 0.7135, 0.8946], ["O", 0.1866, 0.6268, 0.7592], ["O", 0.8367, 0.8566, 0.9108], ["N", 0.8062, 0.1889, 0.9528], ["O", 0.9781, 0.8419, 0.7046], ["O", 0.8856, 0.373, 0.7857], ["N", 0.3819, 0.8358, 0.9036], ["Si", 0.9819, 0.8429, 0.6687], ["O", 0.8401, 0.4135, 0.9187], ["Si", 0.2279, 0.4796, 0.8514], ["O", 0.0072, 0.7229, 0.7527], ["O", 0.0437, 0.9953, 0.9611], ["O", 0.4405, 0.622, 0.7612], ["O", 0.8844, 0.1001, 0.762], ["O", 0.9589, 0.3782, 0.6999], ["O", 0.5942, 0.5189, 0.833], ["O", 0.5322, 0.6826, 0.7046], ["O", 0.6976, 0.3819, 0.7527], ["Si", 0.4195, 0.9848, 0.9243], ["O", 0.1519, 0.8672, 0.6557], ["O", 0.8428, 0.5609, 0.7058], ["N", 0.8554, 0.6843, 0.6542], ["O", 0.2903, 0.016, 0.7058], ["N", 0.6481, 0.7634, 0.8083], ["Si", 0.8209, 0.8634, 0.8245], ["N", 0.4964, 0.011, 0.96], ["N", 0.9504, 0.2036, 0.8213], ["O", 0.0683, 0.6673, 0.9145], ["N", 0.8201, 0.7409, 0.8526], ["Si", 0.8886, 0.2863, 0.9188], ["O", 0.3743, 0.5563, 0.831], ["O", 0.4288, 0.9563, 0.6579], ["Si", 0.5115, 0.5133, 0.9291], ["O", 0.1427, 0.0772, 0.7509], ["O", 0.2707, 0.9974, 0.9194], ["Si", 0.5722, 0.6349, 0.7357], ["O", 0.4186, 0.2027, 0.7531], ["O", 0.7054, 0.8032, 0.9613], ["O", 0.631, 0.8707, 0.753], ["O", 0.8923, 0.5719, 0.8267], ["Si", 0.8371, 0.1365, 0.8518], ["Si", 0.1624, 0.7612, 0.7679], ["Si", 0.7136, 0.2895, 0.7797], ["N", 0.8656, 0.6642, 0.9575], ["O", 0.6278, 0.3114, 0.8079], ["Si", 0.0137, 0.3612, 0.8032], ["N", 0.1364, 0.3644, 0.7766], ["N", 0.493, 0.4953, 0.6568], ["O", 0.3228, 0.15, 0.9663], ["N", 0.5742, 0.7288, 0.8718], ["Si", 0.2362, 0.506, 0.7535], ["O", 0.5062, 0.4937, 0.9651], ["O", 0.7479, 0.1053, 0.7154], ["Si", 0.2319, 0.9247, 0.8369], ["O", 0.99, 0.9839, 0.6539], ["N", 0.3984, 0.0384, 0.8225], ["Si", 0.8881, 0.2071, 0.6941], ["O", 0.63, 0.7956, 0.6537], ["N", 0.422, 0.8204, 0.7978], ["O", 0.1994, 0.3156, 0.8588], ["O", 0.22, 0.7484, 0.6977], ["O", 0.8352, 0.1643, 0.6586], ["N", 0.2278, 0.4675, 0.7152], ["Si", 0.28, 0.0554, 0.7418], ["Si", 0.6379, 0.1757, 0.9478], ["O", 0.3827, 0.1877, 0.6518], ["Si", 0.4446, 0.9798, 0.7891], ["Si", 0.723, 0.0486, 0.7504], ["Si", 0.5465, 0.6416, 0.8366], ["O", 0.1774, 0.3127, 0.965], ["N", 0.2777, 0.6068, 0.9629], ["Si", 0.2043, 0.7155, 0.8917], ["O", 0.0243, 0.1773, 0.7011], ["N", 0.9928, 0.5314, 0.6559], ["Si", 0.7545, 0.5587, 0.8457], ["O", 0.9521, 0.9438, 0.8011], ["N", 0.2617, 0.5858, 0.8841], ["Ta", 0.059, 0.1366, 0.7828], ["N", 0.6244, 0.1052, 0.7728], ["O", 0.5657, 0.1397, 0.913], ["N", 0.1636, 0.7664, 0.8582], ["N", 0.3344, 0.6452, 0.6576], ["Si", 0.495, 0.6502, 0.6694], ["O", 0.0602, 0.3771, 0.919], ["O", 0.3218, 0.288, 0.6942], ["Si", 0.7645, 0.827, 0.8775], ["Si", 0.2479, 0.2007, 0.845], ["Ta", 0.5677, 0.2273, 0.8454], ["Si", 0.8897, 0.7019, 0.7273], ["Si", 0.2921, 0.9076, 0.681], ["O", 0.6739, 0.5905, 0.9172], ["Si", 0.5475, 0.3368, 0.736], ["O", 0.133, 0.7727, 0.8054], ["O", 0.4058, 0.2471, 0.8589], ["O", 0.4693, 0.6456, 0.9252], ["Ta", 0.1527, 0.554, 0.6838], ["O", 0.7049, 0.4104, 0.865], ["O", 0.1634, 0.0197, 0.8509], ["Si", 0.0638, 0.6374, 0.8314], ["O", 0.9937, 0.5095, 0.9654], ["O", 0.1597, 0.3566, 0.6585], ["N", 0.6721, 0.3876, 0.6552], ["O", 0.7478, 0.7039, 0.7404], ["Si", 0.8313, 0.5217, 0.6698], ["N", 0.821, 0.9708, 0.8542], ["O", 0.5125, 0.4655, 0.7365], ["N", 0.2991, 0.9317, 0.7623], ["Si", 0.9364, 0.5655, 0.9382], ["O", 0.643, 0.3152, 0.9642], ["O", 0.3653, 0.3857, 0.9158], ["Ta", 0.2431, 0.4628, 0.9359]]}, "definitions": "The barrier for holes is the channel's valence edge less the insulator's, and that for electrons is the insulator's conduction edge less the channel's. By our own rule, the glass's valence edge passes over one filled level for every 20 anions, which in oxides usually puts it 0.2 to 0.7 eV under the highest, and with nitrogen can put it further. Its conduction edge passes over up to as many empty levels that are spread over fewer than ten atoms.", "run_times": ["r²SCAN and HSE06 on the channel's crystal (8 atoms): 8 s on 16 vCPUs (Intel Xeon).", "melt, quench and vibrations of the glass with PET-MAD, 6 runs (114 atoms): 1,003 to 2,229 s each on 4 vCPUs (AMD EPYC, Intel Xeon).", "r²SCAN relaxation of the glass in the DFT code, 6 runs (114 atoms): 125 to 352 s each on 16 vCPUs (AMD EPYC).", "levels of the glass in the DFT code, once with HSE06 and twice with dielectric-dependent PBE0, 6 runs (114 atoms): 180 to 346 s each on 16 vCPUs (AMD EPYC, Intel Xeon).", "melt and quench of the insulator on the channel with PET-MAD, 10 runs (290 atoms): 556 to 3,292 s each on 16 vCPUs (AMD EPYC, Intel Xeon).", "r²SCAN relaxation of the stack in the DFT code, 10 runs (386 atoms): 149 to 502 s each on 16 vCPUs (AMD EPYC, Intel Xeon)."]}